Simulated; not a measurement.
{"formula": "Sr2MgAu3Ge4", "space_group": "P-4m2", "property": "Mössbauer parameters", "of": {"nucleus": "197Au"}, "method": {"name": "r²SCAN", "program": "dft", "known_error": "Those of linear gold(I) were 11 to 38% too small, and those of square-planar gold(III) up to 1.9 mm/s off, most of all where the measured one is near zero."}, "notes": ["Spin–orbit coupling is left out, which can move the gradients at and beside Au. In our tests it moved some heavy elements' by next to nothing, and Bi's in Bi₂Se₃ by over half.", "The line was fitted to shifts from −1.47 to +2.45 mm/s, so one outside that range may be further off."], "structure": {"cell": {"a": 4.414, "c": 11.154}, "sites": [["Sr", "2g", 0, 0.5, 0.254], ["Mg", "1a", 0, 0, 0], ["Au", "1b", 0.5, 0.5, 0], ["Au", "2g", 0, 0.5, 0.6306], ["Ge", "1c", 0.5, 0.5, 0.5], ["Ge", "1d", 0, 0, 0.5], ["Ge", "2g", 0, 0.5, 0.8591]], "relaxed_in": "r²SCAN", "starting_structure": "a calculated one from the Alexandria database"}, "values": {"sites": {"Au1": {"isomer_shift_mm_per_s": null, "quadrupole_splitting_mm_per_s": -0.52, "Vzz_1e21_V_per_m2": -4.87, "asymmetry": 0, "Vzz_axis": "along c"}, "Au2": {"isomer_shift_mm_per_s": null, "quadrupole_splitting_mm_per_s": -1.18, "Vzz_1e21_V_per_m2": -11.1, "asymmetry": 0.02, "Vzz_axis": "along c (towards a neighbouring Ge)"}}}, "ground_state": {"method": "r²SCAN", "program": "dft", "energy_above_hull_meV_per_atom": 40, "magnetic_order": "none"}, "notes_on_the_results": {"notes": ["The parameters are for atoms at rest. Velocities are for the γ ray of 77.3 keV. The splitting has the sign of eQVzz, for the ground level's tabulated quadrupole moment Q of +547 mb (Stone, IAEA, INDC(NDS)-0833, 2021). A site's number counts its element's sites in the structure's order.", "At Au1 the isomer shift comes out as +2.40 mm/s.", "At Au2 the isomer shift comes out as +3.66 mm/s.", "By Löwdin's projections in the DFT code, Au1's d orbitals hold 9.64 electrons, and dxy + dx²−y² − (dxz + dyz)/2 − dz² is +0.03, with z along the axis of Vzz; Au2's d orbitals hold 9.54 electrons, and dxy + dx²−y² − (dxz + dyz)/2 − dz² is +0.01, with z along the axis of Vzz. These counts move charge from anions to cations, so they compare only between sites with like neighbours, and to about 0.03 electron. A positive imbalance makes Vzz more positive, but uneven p orbitals, which aren't counted, often outweigh it.", "The isomer shift is against a source in Pt, from the density at the nucleus by a straight line that is fitted to the measured shifts of 12 sites. It misses those by nearly a fifth of their range, so the shift isn't given as a value."]}, "run_times": {"this_property": ["r²SCAN single point with electric field gradients (10 atoms, 1,690 k-points): 84 s on 4 vCPUs (Intel Xeon).", "r²SCAN single point with electric field gradients on a coarser k-mesh as a check (10 atoms, 800 k-points): 72 s on 4 vCPUs (Intel Xeon).", "r²SCAN single point (10 atoms, 384 k-points): 35 s on 4 vCPUs (AMD EPYC).", "Together these used 13 vCPU-minutes."]}}